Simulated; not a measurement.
{"formula": "WMoSe2S2", "space_group": "P3m1", "property": "electric field gradients and quadrupole couplings", "method": {"name": "r²SCAN+rVV10", "program": "dft", "known_error": "In our tests on 74 crystals, 83 quadrupole couplings of various elements lay typically 10% from the measured ones, and within 25% four times in five, though small ones can be far off."}, "notes": ["The gradients are for atoms at rest. Vzz is the tensor's principal value of largest size. A coupling is the size of eQVzz/h, for the isotope's tabulated quadrupole moment Q (Stone, IAEA, INDC(NDS)-0833, 2021). A site's number counts its element's sites in the structure's order.", "Spin–orbit coupling is left out, which can move the gradients at and beside W. In our tests it moved some heavy elements' by next to nothing, and Bi's in Bi₂Se₃ by over half.", "We haven't compared a gradient at W1 and W2 with measurement, so the known error doesn't cover it.", "The remaining notes are on the crystal's structure and ground state.", "With spin–orbit coupling a gap in r²SCAN+rVV10 is usually too narrow, so it needn't be nearer the real one than the gap without."], "caution": "The crystal's structure or ground state is in some doubt; see the notes after the results.", "values": {"sites": {"W1": {"Vzz_1e21_V_per_m2": -18.9, "asymmetry": 0.0}, "W2": {"Vzz_1e21_V_per_m2": -15.0, "asymmetry": 0.0}, "Mo1": {"Vzz_1e21_V_per_m2": -8.45, "asymmetry": 0.0, "isotope": "95Mo", "quadrupole_coupling_size_MHz": 4.49, "highest_NQR_line_MHz": 1.35}, "Mo2": {"Vzz_1e21_V_per_m2": -5.95, "asymmetry": 0.0, "isotope": "95Mo", "quadrupole_coupling_size_MHz": 3.17, "highest_NQR_line_MHz": 0.95}, "Se1": {"Vzz_1e21_V_per_m2": -7.38, "asymmetry": 0.0}, "Se2": {"Vzz_1e21_V_per_m2": -7.3, "asymmetry": 0.0}, "Se3": {"Vzz_1e21_V_per_m2": -9.93, "asymmetry": 0.0}, "Se4": {"Vzz_1e21_V_per_m2": -10.0, "asymmetry": 0.0}, "S1": {"Vzz_1e21_V_per_m2": -5.26, "asymmetry": 0.0, "Vzz_axis": "along c", "isotope": "33S", "quadrupole_coupling_size_MHz": 8.82, "highest_NQR_line_MHz": 4.41}, "S2": {"Vzz_1e21_V_per_m2": -5.78, "asymmetry": 0.0, "Vzz_axis": "along c", "isotope": "33S", "quadrupole_coupling_size_MHz": 9.71, "highest_NQR_line_MHz": 4.85}, "S3": {"Vzz_1e21_V_per_m2": -5.77, "asymmetry": 0.0, "Vzz_axis": "along c", "isotope": "33S", "quadrupole_coupling_size_MHz": 9.68, "highest_NQR_line_MHz": 4.84}, "S4": {"Vzz_1e21_V_per_m2": -5.24, "asymmetry": 0.0, "Vzz_axis": "along c", "isotope": "33S", "quadrupole_coupling_size_MHz": 8.8, "highest_NQR_line_MHz": 4.4}}}, "structure": {"cell": {"a": 3.234, "c": 25.594}, "sites": [["W", "1a", 0, 0, 0], ["W", "1b", "1/3", "2/3", 0.2505], ["Mo", "1a", 0, 0, 0.5002], ["Mo", "1b", "1/3", "2/3", 0.7497], ["Se", "1a", 0, 0, 0.1845], ["Se", "1a", 0, 0, 0.3165], ["Se", "1a", 0, 0, 0.684], ["Se", "1a", 0, 0, 0.8154], ["S", "1b", "1/3", "2/3", 0.0602], ["S", "1b", "1/3", "2/3", 0.4402], ["S", "1b", "1/3", "2/3", 0.5603], ["S", "1b", "1/3", "2/3", 0.9398]], "relaxed_in": "r²SCAN+rVV10", "starting_structure": "a calculated one from the Alexandria database"}, "ground_state": {"method": "r²SCAN+rVV10", "program": "dft", "energy_above_hull_meV_per_atom": 29, "magnetic_order": "none"}, "notes_on_the_results": {"notes": ["By Löwdin's projections, S1's p orbital along the axis of Vzz holds 1.56 electrons, and the two across it 1.40 each on average; S2's p orbital along the axis of Vzz holds 1.55 electrons, and the two across it 1.39 each on average; S3's p orbital along the axis of Vzz holds 1.55 electrons, and the two across it 1.39 each on average. These counts move charge from anions to cations, so they compare only between sites with like neighbours, and to about 0.03 electron. In our tests an imbalance of under 0.2 electron followed the gradient poorly.", "The remaining notes are on the crystal's structure and ground state.", "The crystal's relaxation moved far from the starting structure.", "At its size, the gap in r²SCAN+rVV10 is typically 20 to 40% too narrow, by our tests, and can be under half the real one."]}, "run_times": {"this_property": ["r²SCAN+rVV10 single point with electric field gradients (12 atoms, 225 k-points): 36 s on 4 vCPUs (AMD EPYC).", "r²SCAN+rVV10 single point (12 atoms, 225 k-points): 34 s on 4 vCPUs (AMD EPYC).", "Together these used 4.7 vCPU-minutes."]}}